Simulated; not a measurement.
{"formula": "Zr5Ti7O24", "space_group": "Pc", "property": "effective masses", "method": {"name": "r²SCAN without spin–orbit coupling or phonons, as the bare bands' conductivity masses, averaged over each edge's carriers at 300 K", "program": "The DFT code and BoltzTraP2 26.3.1"}, "notes": ["A carrier's mass is the harmonic mean over directions.", "The distance to the next band is the least at one k-point, among the states within 0.1 eV of the edge.", "A density-of-states mass gives the effective density of states at 300 K, and can lie under the conductivity mass where a band isn't parabolic.", "Coordinates of k are in the reciprocal axes of the conventional cell.", "The remaining notes are on the crystal's structure and ground state.", "In a wide-gap oxide of Ti, V, Nb, Ta, Mo or W, the gap in r²SCAN is typically 0 to 15% below the measured edge of absorption, by our tests."], "caution": "Some of these results are doubtful; see the notes after them.", "values": {"electron_mass_mₑ": 12, "electron_masses_by_direction_mₑ": {"at 3° from the normal to the ab plane": 7.4, "at 3° from a": 11, "along b": 36}, "electron_density_of_states_mass_mₑ": 8.8, "effective_density_of_conduction_states_at_300_K_per_cm3": 6.5e+20, "conduction_bottom_at": "zone-boundary point k = (0, 0.5, 0)", "distance_to_the_next_conduction_band_eV": 0.0, "hole_mass_mₑ": 6.4, "hole_masses_by_direction_mₑ": {"along a": 3.1, "normal to the ab plane": 13, "along b": 14}, "hole_density_of_states_mass_mₑ": 7.5, "effective_density_of_valence_states_at_300_K_per_cm3": 5.2e+20, "valence_top_at": "Γ", "distance_to_the_next_valence_band_eV": 0.0}, "structure": {"cell": {"a": 5.352, "b": 14.392, "c": 11.375, "beta": 118.16}, "sites": [["Zr", "2a", 0, 0.0793, 0], ["Zr", "2a", -0.0001, 0.2516, 0.466], ["Zr", "2a", 0.2874, 0.2568, 0.2207], ["Zr", "2a", 0.4994, 0.2549, 0.9707], ["Zr", "2a", 0.7786, 0.251, 0.7159], ["Ti", "2a", 0.2982, 0.4179, 0.6835], ["Ti", "2a", 0.3534, 0.0835, 0.7489], ["Ti", "2a", 0.4155, 0.4204, 0.4347], ["Ti", "2a", 0.4724, 0.0847, 0.4928], ["Ti", "2a", 0.8022, 0.4223, 0.1843], ["Ti", "2a", 0.8403, 0.0845, 0.2418], ["Ti", "2a", 0.9175, 0.419, 0.9337], ["O", "2a", 0.0141, 0.3302, 0.6259], ["O", "2a", 0.0565, 0.34, 0.328], ["O", "2a", 0.072, 0.0065, 0.1698], ["O", "2a", 0.0834, 0.3317, 0.8738], ["O", "2a", 0.0777, 0.0225, 0.4038], ["O", "2a", 0.1894, 0.4887, 0.5177], ["O", "2a", 0.1939, 0.1678, 0.8156], ["O", "2a", 0.198, 0.4902, 0.2686], ["O", "2a", 0.2263, 0.1692, 0.3536], ["O", "2a", 0.2847, 0.1814, 0.065], ["O", "2a", 0.3235, 0.1621, 0.6029], ["O", "2a", 0.4477, 0.3372, 0.5779], ["O", "2a", 0.5115, 0.3382, 0.1253], ["O", "2a", 0.5539, 0.3383, 0.8287], ["O", "2a", 0.5504, 0.0024, 0.6509], ["O", "2a", 0.5774, 0.0079, 0.909], ["O", "2a", 0.5922, 0.3347, 0.3775], ["O", "2a", 0.6928, 0.4904, 0.0182], ["O", "2a", 0.6956, 0.4869, 0.7674], ["O", "2a", 0.6945, 0.1738, 0.3105], ["O", "2a", 0.7139, 0.1636, 0.8478], ["O", "2a", 0.7669, 0.1699, 0.5606], ["O", "2a", 0.8276, 0.1657, 0.1039], ["O", "2a", 0.9457, 0.339, 0.0776]], "relaxed_in": "r²SCAN", "starting_structure": "a calculated one from the Materials Project"}, "ground_state": {"method": "r²SCAN", "program": "dft", "energy_above_hull_meV_per_atom": 13, "magnetic_order": "none"}, "notes_on_the_results": {"notes": ["The conduction band comes within 0.02 eV of its bottom at Γ too.", "HSE06 puts the valence top at zone-boundary point k = (0, 0.5, 0), so the holes' masses may differ from these."], "on_the_method": {"known_error": "We have no test on bands as narrow as its electrons' and holes', whose masses depend strongly on the functional, and whose real carriers often hop as small polarons."}}, "run_times": {"this_property": ["r²SCAN single point with band energies, 7 runs (72 atoms, 20 k-points): from 46 s (bands at 28 k-points) to 4.7 min (bands at 160 k-points) on 16 vCPUs (AMD EPYC), summing to 24 min.", "BoltzTraP2, band interpolation and Boltzmann transport (72 atoms, 45 bands, 342 irreducible k-points): 7 s on 4 vCPUs (AMD EPYC).", "Together these used 6.4 vCPU-hours."]}}